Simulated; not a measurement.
{"series": "Ions by the loss of Cl from AlCl₃₋ₙ(NH2)ₙ, in the gas", "what_changes": "the number of Cl ligands that NH2 replaces, n", "about": "These values are gathered from the members' own records, and the series may have further members that aren't given here. A pair of members is compared in the methods that have both. The methods disagree on it if two put it in opposite orders, each by more than any stated margin, and it's otherwise too close to tell if one is within that margin. Signs are counted likewise. A percentage is null where the mean size is within the margin. Agreement between methods doesn't show that they're right.", "quantities": [{"quantity": "the threshold at 0 K of dissociative attachment, with the electron on what is lost, in eV", "methods_and_checks": ["A threshold is the least energy that an electron has to bring for the parts at rest, with no barrier or resonance calculated, and a negative one means that the step gives out energy. Single points in PySCF, in a triple-zeta basis with diffuse functions (quadruple zeta for CCSD(T)), on ωB97X-D3(BJ) structures, with a shared spin–orbit shift and, unless the value is vertical, zero-point energy. A member may never have been made. Each ion has the lowest form that any start reached. Other isomers weren't searched for, and may lie lower. Thresholds of attachment aren't checked against measurements."], "members": [{"member": "e⁻ + AlCl3 → AlCl2 + Cl⁻", "ωB97M-V": 1.42, "PBE0-D3(BJ)": 1.29, "r²SCAN-D4": 1.29, "B2GP-PLYP-D3(BJ)": 1.37, "CCSD(T)": 1.44}, {"member": "e⁻ + AlCl2(NH2) → AlCl(NH2) + Cl⁻", "ωB97M-V": 1.6, "PBE0-D3(BJ)": 1.44, "r²SCAN-D4": 1.43, "B2GP-PLYP-D3(BJ)": 1.53, "CCSD(T)": 1.58}, {"member": "e⁻ + AlCl(NH2)2 → Al(NH2)2 + Cl⁻", "ωB97M-V": 1.78, "PBE0-D3(BJ)": 1.59, "r²SCAN-D4": 1.59, "B2GP-PLYP-D3(BJ)": 1.68, "CCSD(T)": 1.72}], "agreement": {"margin": 0.05, "all methods": {"on_each_member's_sign": {"agree": 3, "disagree": 0}, "on_each_pair's_order": {"agree": 3, "disagree": 0}}, "PBE0-D3(BJ) against ωB97M-V": {"on_each_member's_sign": {"agree": 3, "disagree": 0}, "on_each_pair's_order": {"agree": 3, "disagree": 0}, "mean_difference": -0.16, "mean_absolute_difference_as_percent_of_the_mean_size": 10.0, "mean_absolute_difference_in_changes_between_members_as_percent_of_their_mean_size": 16.7}, "r²SCAN-D4 against ωB97M-V": {"on_each_member's_sign": {"agree": 3, "disagree": 0}, "on_each_pair's_order": {"agree": 3, "disagree": 0}, "mean_difference": -0.163, "mean_absolute_difference_as_percent_of_the_mean_size": 10.2, "mean_absolute_difference_in_changes_between_members_as_percent_of_their_mean_size": 16.7}, "B2GP-PLYP-D3(BJ) against ωB97M-V": {"on_each_member's_sign": {"agree": 3, "disagree": 0}, "on_each_pair's_order": {"agree": 3, "disagree": 0}, "mean_difference": -0.0733, "mean_absolute_difference_as_percent_of_the_mean_size": 4.6, "mean_absolute_difference_in_changes_between_members_as_percent_of_their_mean_size": 13.9}, "CCSD(T) against ωB97M-V": {"on_each_member's_sign": {"agree": 3, "disagree": 0}, "on_each_pair's_order": {"agree": 3, "disagree": 0}, "mean_difference": -0.02, "mean_absolute_difference_as_percent_of_the_mean_size": 2.1, "mean_absolute_difference_in_changes_between_members_as_percent_of_their_mean_size": 22.2}}}, {"quantity": "the threshold at 0 K of dissociative ionisation, in eV", "methods_and_checks": ["A threshold is the least energy that an electron has to bring for the parts at rest, with no barrier or resonance calculated, and a negative one means that the step gives out energy. Single points in PySCF, in a triple-zeta basis with diffuse functions (quadruple zeta for CCSD(T)), on ωB97X-D3(BJ) structures, with a shared spin–orbit shift and, unless the value is vertical, zero-point energy. A member may never have been made. Each ion has the lowest form that any start reached. Other isomers weren't searched for, and may lie lower. The check that follows covers only the members that are marked as within it. On 16 measured thresholds of dissociative ionisation (of halomethanes, three hydrides and three carbonyls), ωB97M-V is off by a mean of 0.25 eV (2.1%), which passes the limit of 3% that was set beforehand, as do its trends."], "members": [{"member": "e⁻ + AlCl3 → AlCl2⁺ + Cl + 2 e⁻", "ωB97M-V": 12.74, "PBE0-D3(BJ)": 12.75, "r²SCAN-D4": 12.82, "B2GP-PLYP-D3(BJ)": 12.69, "CCSD(T)": 12.79}, {"member": "e⁻ + AlCl2(NH2) → AlCl(NH2)⁺ + Cl + 2 e⁻", "ωB97M-V": 12.34, "PBE0-D3(BJ)": 12.34, "r²SCAN-D4": 12.43, "B2GP-PLYP-D3(BJ)": 12.31, "CCSD(T)": 12.4}, {"member": "e⁻ + AlCl(NH2)2 → Al(NH2)2⁺ + Cl + 2 e⁻", "ωB97M-V": 11.83, "PBE0-D3(BJ)": 11.83, "r²SCAN-D4": 11.93, "B2GP-PLYP-D3(BJ)": 11.8, "CCSD(T)": 11.89}], "agreement": {"margin": 0.05, "all methods": {"on_each_member's_sign": {"agree": 3, "disagree": 0}, "on_each_pair's_order": {"agree": 3, "disagree": 0}}, "PBE0-D3(BJ) against ωB97M-V": {"on_each_member's_sign": {"agree": 3, "disagree": 0}, "on_each_pair's_order": {"agree": 3, "disagree": 0}, "mean_difference": 0.00333, "mean_absolute_difference_as_percent_of_the_mean_size": 0.0, "mean_absolute_difference_in_changes_between_members_as_percent_of_their_mean_size": 1.1}, "r²SCAN-D4 against ωB97M-V": {"on_each_member's_sign": {"agree": 3, "disagree": 0}, "on_each_pair's_order": {"agree": 3, "disagree": 0}, "mean_difference": 0.09, "mean_absolute_difference_as_percent_of_the_mean_size": 0.7, "mean_absolute_difference_in_changes_between_members_as_percent_of_their_mean_size": 2.2}, "B2GP-PLYP-D3(BJ) against ωB97M-V": {"on_each_member's_sign": {"agree": 3, "disagree": 0}, "on_each_pair's_order": {"agree": 3, "disagree": 0}, "mean_difference": -0.0367, "mean_absolute_difference_as_percent_of_the_mean_size": 0.3, "mean_absolute_difference_in_changes_between_members_as_percent_of_their_mean_size": 2.2}, "CCSD(T) against ωB97M-V": {"on_each_member's_sign": {"agree": 3, "disagree": 0}, "on_each_pair's_order": {"agree": 3, "disagree": 0}, "mean_difference": 0.0567, "mean_absolute_difference_as_percent_of_the_mean_size": 0.5, "mean_absolute_difference_in_changes_between_members_as_percent_of_their_mean_size": 1.1}}}, {"quantity": "the threshold at 0 K of dissociative attachment, with the electron on what remains, in eV", "methods_and_checks": ["A threshold is the least energy that an electron has to bring for the parts at rest, with no barrier or resonance calculated, and a negative one means that the step gives out energy. Single points in PySCF, in a triple-zeta basis with diffuse functions (quadruple zeta for CCSD(T)), on ωB97X-D3(BJ) structures, with a shared spin–orbit shift and, unless the value is vertical, zero-point energy. A member may never have been made. Each ion has the lowest form that any start reached. Other isomers weren't searched for, and may lie lower. Thresholds of attachment aren't checked against measurements."], "members": [{"member": "e⁻ + AlCl3 → AlCl2⁻ + Cl", "ωB97M-V": 2.58, "PBE0-D3(BJ)": 2.58, "r²SCAN-D4": 2.77, "B2GP-PLYP-D3(BJ)": 2.63, "CCSD(T)": 2.62}, {"member": "e⁻ + AlCl2(NH2) → AlCl(NH2)⁻ + Cl", "ωB97M-V": 3.39, "PBE0-D3(BJ)": 3.37, "r²SCAN-D4": 3.51, "B2GP-PLYP-D3(BJ)": 3.42, "CCSD(T)": 3.37}, {"member": "e⁻ + AlCl(NH2)2 → Al(NH2)2⁻ + Cl", "ωB97M-V": 4.24, "PBE0-D3(BJ)": 4.17, "r²SCAN-D4": 4.29, "B2GP-PLYP-D3(BJ)": 4.24, "CCSD(T)": 4.15}], "agreement": {"margin": 0.05, "all methods": {"on_each_member's_sign": {"agree": 3, "disagree": 0}, "on_each_pair's_order": {"agree": 3, "disagree": 0}}, "PBE0-D3(BJ) against ωB97M-V": {"on_each_member's_sign": {"agree": 3, "disagree": 0}, "on_each_pair's_order": {"agree": 3, "disagree": 0}, "mean_difference": -0.03, "mean_absolute_difference_as_percent_of_the_mean_size": 0.9, "mean_absolute_difference_in_changes_between_members_as_percent_of_their_mean_size": 4.2}, "r²SCAN-D4 against ωB97M-V": {"on_each_member's_sign": {"agree": 3, "disagree": 0}, "on_each_pair's_order": {"agree": 3, "disagree": 0}, "mean_difference": 0.12, "mean_absolute_difference_as_percent_of_the_mean_size": 3.5, "mean_absolute_difference_in_changes_between_members_as_percent_of_their_mean_size": 8.4}, "B2GP-PLYP-D3(BJ) against ωB97M-V": {"on_each_member's_sign": {"agree": 3, "disagree": 0}, "on_each_pair's_order": {"agree": 3, "disagree": 0}, "mean_difference": 0.0267, "mean_absolute_difference_as_percent_of_the_mean_size": 0.8, "mean_absolute_difference_in_changes_between_members_as_percent_of_their_mean_size": 3.0}, "CCSD(T) against ωB97M-V": {"on_each_member's_sign": {"agree": 3, "disagree": 0}, "on_each_pair's_order": {"agree": 3, "disagree": 0}, "mean_difference": -0.0233, "mean_absolute_difference_as_percent_of_the_mean_size": 1.5, "mean_absolute_difference_in_changes_between_members_as_percent_of_their_mean_size": 7.8}}}]}